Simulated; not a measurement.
{"film": "amorphous In–Ga–Zn oxide (In:Ga:Zn = 2:1:3)", "defect": "one added H", "method": "Plane-wave PAW DFT in VASP 6.6.1, with the potentials In_d, Ga_d_GW, Zn, O and H, at 450 eV, in a periodic amorphous cell of about 72 metal atoms, made self-consistent at the one k-point (¼, ¼, ¼). Each run begins with a rough one in PBEsol, which in a charged cell gives a BRMIX warning, as it starts from neutral atoms. Every run is a single point at a structure that r²SCAN relaxed in our DFT code, in a cell that a learned potential had quenched. A defect's structure is a minimum from a search about one site. It needn't be the lowest there, nor its charge the stable one. The cell has one defect for about 100 O, and a uniform background cancels any charge. Its O are matched to the perfect film's by the least movement, which also names any vacant site, and a distance from the defect is from the nearest of that site and its H. The O K edge is the absorption of X-rays by one O's 1s electron, in the dipole approximation, as the mean of three polarisations. The cell is made self-consistent, without spin, with a whole 1s electron or half of one taken from that O and from the cell, in the meta-GGA r²SCAN or LAK. With that density held, the empty levels are found at four special k-points. A line's energy is its level, plus the cost in total energy of the whole hole in the same functional, plus one constant for each method, which puts crystalline ZnO's highest peak at 537.6 eV, the median of seven published spectra, which span 1.1 eV. Lines are Gaussians, 1 eV wide at half height, and there are no vibrations or excitations of a second electron. Everything is for 528 to 548 eV. The edge is where the cross-section first reaches 0.25 Mb, the mean energy is weighted by it, and a peak is a maximum that stands out by 3% of the highest. An initial-state shift is the depth of r²SCAN's 1s level with no hole, less the mean in the perfect cell. For that, the levels of the half of the atoms that lie furthest from the defect are aligned with the perfect cell's. The O is the hydroxyl's, or at a vacancy the one within 4 Å whose level the vacancy changes most, up or down. It's compared with the O at the same site of the perfect film. A film's spectrum would be the mean over all its O. The initial-state shifts aren't corrected for the charged defect's periodic images or background. In, Ga and Zn count as bonded to O within 2.65, 2.35 and 2.5 Å, and to H within 2.45, 2.2 and 2.25, and H to O within 1.3.", "film's_making": "The film is modelled by 7 cubic, periodic and stoichiometric cells of 162 atoms, with no surface and no hydrogen of their own. A learned potential cooled each from a melt, at 10 K/ps from 1,900 to 700 K, at no pressure. 3 more of this film's cells were dropped for beginning to crystallise. r²SCAN relaxed the cells to zero pressure, though a cube keeps a shear stress of about 1 GPa, and aged them: it put a vacancy (neutral, and +2) or a proton at each O, or a hydride beside each metal atom, relaxed, undid that and relaxed again, and kept any form that was over 0.04 eV lower with no O–O or metal–metal bond. A wider search can still find lower ones. A sputtered or ALD film isn't made so, and its structure may differ.", "known_errors": "At three sites in r²SCAN with a whole hole, a 3×3×3 mesh in place of the four k-points changed the cross-section by 1% on average, and moved the edge and peaks by at most 0.1 eV, though a faint peak can come or go. No larger cell was tried, and no second code has repeated a spectrum.", "lab_check": "Six measured peaks of crystalline β-Ga₂O₃, In₂O₃ and Mg(OH)₂ were compared with our nearest ones. On the scale that we had fixed beforehand, from the highest peaks of ZnO and MgO, r²SCAN's with a whole hole were 1.0 eV off on average, or 30% of the peaks' spacing, which misses our bar of 15%. That matched different peaks of MgO, so after seeing the spectra we set the scale here on ZnO alone. On it the miss is 0.5 eV (15%) with a whole hole in either functional, which is no fresh test. Half a hole does as well on the oxides, but gives no separate first peak in the hydroxide. The heights weren't checked, and we found no measured spectrum of a film like these or of a defect.", "series": "O K edges: added H atoms in amorphous In–Ga–Zn oxide (In:Ga:Zn = 2:1:3)", "cell": {"name": "cell 3, site 135", "atoms_with_no_defect": "In24 Ga12 Zn36 O90", "side_Å": 12.69, "film's_density_g/cm³": 6.06}, "charge": "+1", "hydrogen_is": "a hydroxyl", "atoms_within_4_Å_of_the_defect_or_described_below,_by_their_numbers_in_this_cell,_xyz_in_Å": "H 162: 0.00 0.00 0.00; O 109: -0.14 0.82 0.52; O 102: 0.00 -1.85 -0.46; Zn 46: 1.93 -1.38 -0.28; Zn 47: 1.87 1.28 0.90; In 18: -1.45 1.82 -0.99; O 146: -1.33 -0.12 -2.23; In 2: -0.44 -0.17 2.57; In 6: -2.21 -1.40 -0.52; O 117: 2.54 0.44 -0.72; O 135: -2.29 -0.77 1.62; O 97: 0.42 2.27 -1.86; Zn 64: 0.33 -0.66 -2.99; O 75: 1.57 0.47 2.71; O 87: -3.18 0.68 -0.46; O 88: 0.26 -2.19 2.49; Zn 71: -0.37 -3.42 1.09; O 136: 2.97 -1.49 1.51; In 20: -3.20 1.30 1.52; O 101: -1.73 1.55 3.01; Zn 39: 0.28 -3.33 -1.83; O 91: -2.31 3.12 0.58", "about_this_form": ["A wider search in r²SCAN has since found a lower form at this site and charge."], "O": "atom 109", "is": "a hydroxyl's O", "neighbours_(and_how_many_O_each_metal_has)": "Zn at 2.10 Å (4 O), In at 2.24 Å (6 O), In at 2.30 Å (6 O); H at 0.984 Å", "from_the_defect_Å": 0.98, "in_the_perfect_film": "Zn at 1.95 Å (4 O), In at 2.12 Å (6 O), In at 2.22 Å (6 O), Zn at 2.26 Å (6 O)", "moved_from_there_Å": 0.57, "initial-state_shift_in_r²SCAN_eV": 0.93, "of_which_the_change_from_the_perfect_film_eV": 1.37, "absorption_in_the_perfect_film": {"cross-section_in_Mb_at_every_0.5_eV_from_528_eV": {"r²SCAN, whole hole": "0.00 0.00 0.00 0.00 0.01 0.04 0.09 0.20 0.38 0.63 0.90 0.99 0.87 0.80 0.77 0.71 0.68 0.72 0.74 0.70 0.68 0.66 0.63 0.65 0.65 0.60 0.53 0.45 0.43 0.41 0.39 0.33 0.30 0.29 0.30 0.32 0.34 0.35 0.33 0.30 0.30", "r²SCAN, half a hole": "0.00 0.00 0.00 0.01 0.04 0.08 0.15 0.25 0.40 0.61 0.88 1.02 0.96 0.86 0.78 0.78 0.84 0.91 0.91 0.84 0.77 0.74 0.79 0.85 0.86 0.78 0.66 0.61 0.58 0.54 0.45 0.38 0.35 0.35 0.37 0.39 0.41 0.39 0.36 0.34 0.32", "LAK, whole hole": "0.00 0.00 0.00 0.00 0.01 0.04 0.10 0.20 0.39 0.64 0.90 0.97 0.85 0.78 0.75 0.69 0.67 0.70 0.72 0.67 0.65 0.63 0.60 0.61 0.61 0.58 0.52 0.45 0.41 0.40 0.38 0.33 0.30 0.29 0.30 0.32 0.33 0.34 0.33 0.30 0.29"}, "peaks_in_eV_(and_Mb)": {"r²SCAN, whole hole": "533.4 (0.99), 536.9 (0.74), 546.4 (0.35)", "r²SCAN, half a hole": "533.5 (1.02), 536.7 (0.92), 539.8 (0.87), 546.0 (0.41)", "LAK, whole hole": "533.3 (0.98), 536.9 (0.72), 546.4 (0.34)"}, "edge_eV": {"r²SCAN, whole hole": 531.68, "r²SCAN, half a hole": 531.49, "LAK, whole hole": 531.65}, "mean_energy_eV": {"r²SCAN, whole hole": 538.31, "r²SCAN, half a hole": 538.47, "LAK, whole hole": 538.29}}, "absorption_with_the_defect": {"cross-section_in_Mb_at_every_0.5_eV_from_528_eV": {"r²SCAN, whole hole": "0.00 0.00 0.00 0.00 0.00 0.00 0.00 0.00 0.01 0.04 0.10 0.23 0.48 0.78 0.99 1.08 1.10 1.14 1.09 1.04 1.13 1.05 0.90 0.80 0.73 0.69 0.61 0.53 0.47 0.46 0.44 0.37 0.34 0.34 0.34 0.32 0.34 0.34 0.33 0.33 0.36", "r²SCAN, half a hole": "0.00 0.00 0.00 0.00 0.00 0.00 0.00 0.01 0.03 0.07 0.13 0.25 0.42 0.61 0.79 0.89 0.85 0.80 0.80 0.97 1.19 1.23 1.18 1.14 1.14 1.06 0.91 0.78 0.70 0.66 0.57 0.48 0.47 0.45 0.41 0.41 0.41 0.40 0.39 0.40 0.44", "LAK, whole hole": "0.00 0.00 0.00 0.00 0.00 0.00 0.00 0.00 0.01 0.04 0.09 0.19 0.41 0.72 0.97 1.10 1.14 1.19 1.14 1.02 1.08 1.03 0.88 0.77 0.71 0.67 0.60 0.52 0.47 0.45 0.44 0.38 0.33 0.33 0.33 0.32 0.32 0.34 0.33 0.33 0.35"}, "peaks_in_eV_(and_Mb)": {"r²SCAN, whole hole": "536.6 (1.15), 538.0 (1.13)", "r²SCAN, half a hole": "535.6 (0.89), 538.3 (1.24)", "LAK, whole hole": "536.6 (1.19), 538.1 (1.09)"}, "edge_eV": {"r²SCAN, whole hole": 533.55, "r²SCAN, half a hole": 533.5, "LAK, whole hole": 533.66}, "mean_energy_eV": {"r²SCAN, whole hole": 539.18, "r²SCAN, half a hole": 539.8, "LAK, whole hole": 539.2}}, "change_from_the_perfect_film_eV": {"edge": {"r²SCAN, whole hole": 1.88, "r²SCAN, half a hole": 2.01, "LAK, whole hole": 2.01}, "mean energy": {"r²SCAN, whole hole": 0.88, "r²SCAN, half a hole": 1.33, "LAK, whole hole": 0.91}}, "run_times": ["r²SCAN ground state, with core levels and field gradients, in VASP, 2 runs (162 to 163 atoms): 492 to 637 s each on 16 vCPUs (Intel Xeon).", "r²SCAN single point with a core hole, and its absorption at that density, in VASP, 2 runs (162 to 163 atoms): 2,241 to 3,219 s each on 16 vCPUs (AMD EPYC).", "r²SCAN single point with half a core hole, and its absorption at that density, in VASP, 2 runs (162 to 163 atoms): 2,081 to 2,178 s each on 16 vCPUs (AMD EPYC).", "LAK single point with a core hole, and its absorption at that density, in VASP, 2 runs (162 to 163 atoms): 2,148 to 2,524 s each on 16 vCPUs (AMD EPYC).", "LAK ground state, with core levels and field gradients, in VASP, 2 runs (162 to 163 atoms): 662 to 962 s each on 16 vCPUs (AMD EPYC)."]}